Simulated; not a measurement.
{"material": "amorphous Si₈₀La₂₀ oxynitride with 21% N", "family": "silicate glasses and oxynitrides", "design": {"base": "Si", "second": "La", "second_percent": 20, "third": null, "third_percent": 0, "fourth": null, "fourth_percent": 0, "nitrogen": 21}, "nominal_atomic_percent": {"La": 7.35, "N": 13.28, "O": 49.95, "Si": 29.42}, "method": "One cell of this glass, which learned potentials quenched from the melt and DFT then relaxed. One cell's values scatter about the glass's. Springs kept the hot anions from pairing. So fast a quench leaves more disorder than a real glass has, and the composition may really crystallise or unmix. VASP then calculated the cells in r²SCAN+rVV10 at one k-point, without spin. A cell counts as relaxed if no force is over 0.15 eV/Å. A learned potential proposes how the ions follow a strain or a field, and directions in which it slides are pinned. That can leave one cell's modulus a fifth too high. The moduli are Voigt's averages, an upper bound. Neighbours are counted within 1.32 times the cation's usual distance to its three nearest anions, and their means are over the cations. The mean bond length averages each kind of bond's median. The formation energy is from the elements' crystals and molecules, whose runs had their own cutoff and k-meshes, with no correction. The electrons' responses are plain r²SCAN's. The spectrum is of independent electrons on a finer mesh, with the empty bands raised by HSE06's shift. Tauc's line is fitted where α is 30,000 to 200,000 per cm, and no gap is given where it ends well below the cells' lowest transitions. The index is at 633 nm, from ε∞ in a finite field, with that spectrum's dispersion.", "check_against_measurements": {"summary": "Against measurements on dense films and bulk glasses of oxides and oxynitrides, this method's mean error, and its root-mean-square error in a change, were: density 1% low and 5% (45 cases); Young's modulus 18% low and 21% (29 cases); index 1% high and 3% (34 cases); dielectric constant κ 3% low and 37% (76 cases); Tauc gap 13% low and 23% (31 cases, and 1 with no value). Over amorphous materials of all sorts, they were 1% high and 2% for 50 bond lengths, and 1% high and 13% for 53 coordination numbers. No formation energy or thermal conductivity was compared.", "properties": {"density": {"bar": "met", "least_change_taken_as_resolved": "12%"}, "Young's modulus": {"bar": "missed, with an error in a change of 21% (23% among films), against a bar of 11% and 64% for predicting no change", "least_change_taken_as_resolved": "26%"}, "refractive index": {"bar": "missed, with an error in a change of 4.1% among films, against a bar of 3.5% and 19% for predicting no change", "least_change_taken_as_resolved": "7%"}, "dielectric constant κ": {"bar": "missed, with an error in a change of 37% (45% among films), against a bar of 15% and 90% for predicting no change", "least_change_taken_as_resolved": "57%"}, "Tauc gap": {"bar": "missed, with an error in a change of 23%, against a bar of 9% and 39% for predicting no change", "least_change_taken_as_resolved": "26%"}, "mean bond length": {"bar": "missed, with an error in a change of 2.7% among films, against a bar of 2% and 22% for predicting no change", "least_change_taken_as_resolved": "4%"}, "mean coordination number": {"bar": "missed, with an error in a change of 13% (15% among films), against a bar of 10% and 69% for predicting no change", "least_change_taken_as_resolved": "17%"}}}, "atoms_in_the_cell": {"La": 7, "N": 13, "O": 49, "Si": 29}, "density_g_per_cm3": 3.445, "youngs_modulus_gpa": 92.849, "mean_coordination": 4.611, "mean_bond_length_angstrom": 1.924, "formation_energy_ev_per_atom": -2.671, "static_dielectric_constant": 8.974, "refractive_index": 1.73, "tauc_gap_ev": 5.217, "bulk_modulus_gpa": 62.735, "shear_modulus_gpa": 37.041, "electronic_dielectric_constant": 2.939, "hse06_gap_between_levels_at_gamma_ev": 4.841, "failures": [], "structure_from_the_learned_potential": {"cubic_cell_side_angstrom": 11.01, "positions_angstrom": {"La": [[10.194, 0.891, 9.986], [2.357, 2.373, 2.138], [7.655, 6.152, 9.571], [0.936, 9.042, 7.204], [4.136, 2.888, 5.412], [4.064, 6.926, 6.407], [6.412, 1.13, 8.23]], "N": [[0.999, 10.883, 4.958], [2.266, 9.597, 2.775], [9.158, 3.55, 2.593], [8.704, 4.36, 0.058], [10.378, 6.189, 3.237], [3.739, 0.314, 3.945], [7.512, 5.481, 7.12], [0.174, 2.863, 0.794], [0.239, 5.707, 0.503], [3.488, 0.575, 1.122], [0.389, 8.016, 1.323], [7.449, 0.442, 10.562], [9.407, 10.261, 5.56]], "O": [[6.405, 6.266, 4.679], [3.133, 4.652, 0.826], [0.22, 6.285, 5.878], [3.189, 6.966, 10.76], [8.678, 0.95, 7.766], [2.048, 6.092, 2.667], [10.683, 3.968, 9.435], [2.518, 0.618, 9.562], [2.818, 9.001, 5.534], [4.549, 2.376, 9.977], [10.366, 1.764, 5.781], [2.849, 7.94, 8.18], [9.543, 9.857, 10.468], [0.919, 8.019, 9.731], [7.166, 8.896, 6.502], [1.046, 10.593, 0.535], [6.172, 4.327, 0.308], [6.475, 2.796, 6.405], [7.048, 2.403, 1.56], [1.876, 5.386, 9.267], [9.754, 8.363, 7.44], [4.368, 4.947, 9.578], [3.722, 3.961, 3.171], [3.15, 9.383, 10.46], [6.85, 7.934, 2.802], [8.722, 4.928, 4.837], [0.034, 0.105, 7.775], [5.629, 7.454, 8.095], [5.366, 10.183, 7.894], [0.156, 1.713, 3.204], [0.081, 8.456, 4.683], [9.269, 1.098, 1.398], [9.457, 7.178, 10.168], [7.184, 10.731, 2.229], [7.48, 9.057, 9.026], [4.896, 4.751, 6.773], [7.173, 5.25, 2.359], [4.93, 9.454, 2.034], [3.977, 1.76, 7.537], [4.718, 6.321, 2.583], [2.584, 5.172, 5.534], [0.764, 4.1, 7.099], [0.158, 4.096, 4.504], [6.469, 3.736, 8.805], [8.811, 7.388, 5.263], [7.129, 8.826, 0.461], [1.969, 2.401, 4.914], [2.069, 2.935, 9.042], [10.541, 10.078, 2.776]], "Si": [[9.842, 0.551, 6.746], [0.635, 1.563, 4.799], [7.938, 9.801, 10.405], [3.292, 1.909, 8.955], [10.153, 2.32, 2.031], [0.58, 6.452, 2.015], [1.067, 4.119, 8.658], [8.755, 8.831, 6.317], [6.297, 6.418, 3.018], [6.518, 9.266, 1.905], [3.754, 10.523, 2.426], [7.619, 0.935, 1.18], [1.035, 4.843, 5.687], [2.616, 10.812, 10.955], [10.4, 7.014, 4.704], [3.062, 5.423, 10.383], [6.286, 8.898, 7.925], [7.663, 3.973, 1.354], [10.394, 4.246, 0.061], [0.83, 9.56, 1.86], [10.89, 7.315, 10.825], [2.574, 8.069, 9.757], [2.539, 10.179, 4.434], [10.65, 10.015, 4.385], [6.376, 4.218, 7.176], [5.39, 3.787, 10.049], [7.768, 5.974, 5.57], [3.454, 5.321, 2.357], [9.808, 4.59, 3.698]]}}, "structure_relaxed_by_dft": {"cubic_cell_side_angstrom": 10.989, "positions_angstrom": {"La": [[10.202, 0.938, 9.976], [2.353, 2.377, 2.09], [7.625, 6.047, 9.536], [0.948, 8.982, 7.186], [4.288, 2.565, 5.289], [4.134, 6.847, 6.42], [6.424, 1.022, 8.254]], "N": [[1.013, 10.87, 4.963], [2.241, 9.601, 2.767], [9.159, 3.551, 2.617], [8.688, 4.288, 0.069], [10.335, 6.21, 3.229], [3.766, 0.273, 3.954], [7.438, 5.438, 7.084], [0.195, 2.86, 0.805], [0.196, 5.716, 0.498], [3.502, 0.569, 1.112], [0.366, 8.027, 1.304], [7.445, 0.541, 10.594], [9.368, 10.278, 5.58]], "O": [[6.379, 6.28, 4.647], [3.129, 4.622, 0.839], [0.103, 6.298, 5.91], [3.213, 6.937, 10.749], [8.713, 1.026, 7.802], [2.024, 6.089, 2.636], [10.666, 3.938, 9.41], [2.485, 0.598, 9.529], [2.81, 8.938, 5.519], [4.525, 2.318, 9.932], [10.389, 1.783, 5.798], [2.877, 7.878, 8.167], [9.522, 9.875, 10.487], [0.918, 7.982, 9.697], [7.101, 8.811, 6.483], [1.037, 10.603, 0.54], [6.162, 4.242, 0.294], [6.524, 2.672, 6.392], [7.014, 2.396, 1.702], [1.871, 5.361, 9.282], [9.706, 8.352, 7.424], [4.363, 4.9, 9.548], [3.693, 3.95, 3.202], [3.125, 9.352, 10.447], [6.864, 7.896, 2.703], [8.697, 4.936, 4.825], [0.058, 0.086, 7.775], [5.74, 7.447, 8.299], [5.227, 10.122, 7.764], [0.206, 1.744, 3.226], [0.06, 8.466, 4.672], [9.261, 1.116, 1.452], [9.388, 7.184, 10.127], [7.175, 10.681, 2.222], [7.457, 9.451, 8.882], [4.876, 4.599, 6.656], [7.143, 5.226, 2.34], [4.91, 9.41, 2.013], [3.972, 1.686, 7.481], [4.699, 6.309, 2.563], [2.529, 5.428, 5.516], [0.808, 4.133, 7.073], [0.2, 4.128, 4.499], [6.444, 3.671, 8.756], [8.749, 7.405, 5.235], [7.054, 8.857, 0.349], [2.031, 2.413, 4.963], [2.067, 2.906, 8.99], [10.505, 10.092, 2.788]], "Si": [[9.844, 0.573, 6.764], [0.689, 1.585, 4.827], [7.919, 9.89, 10.377], [3.277, 1.866, 8.891], [10.163, 2.33, 2.061], [0.55, 6.465, 2.002], [1.075, 4.107, 8.634], [8.7, 8.831, 6.31], [6.279, 6.406, 2.986], [6.496, 9.237, 1.84], [3.749, 10.489, 2.413], [7.615, 0.959, 1.241], [1.031, 4.93, 5.685], [2.61, 10.788, 10.932], [10.335, 7.034, 4.692], [3.073, 5.393, 10.374], [6.245, 8.913, 7.925], [7.647, 3.938, 1.374], [10.381, 4.232, 0.064], [0.799, 9.565, 1.858], [10.826, 7.322, 10.79], [2.58, 8.028, 9.739], [2.538, 10.128, 4.437], [10.616, 10.031, 4.398], [6.362, 4.121, 7.114], [5.378, 3.722, 10.007], [7.732, 5.973, 5.556], [3.431, 5.309, 2.378], [9.808, 4.605, 3.708]]}}, "run_times": ["melt and quench on the learned potential PET-MAD-S 1.6 (with VASP's single points, to correct its pressure), 6 runs (98 to 103 atoms): 4,697 to 6,264 s each on 4 vCPUs (AMD EPYC).", "r²SCAN+rVV10 relaxation in VASP, 6 runs (98 to 103 atoms): 510 to 1,306 s each on 16 vCPUs (AMD EPYC, Intel Xeon).", "r²SCAN response to a field in VASP, 4 runs (98 to 103 atoms): 1,333 to 2,657 s each on 16 vCPUs (AMD EPYC, Intel Xeon).", "r²SCAN+rVV10 force constants in VASP, 4 runs (98 to 103 atoms): 498 to 912 s each on 16 vCPUs (AMD EPYC, Intel Xeon).", "r²SCAN+rVV10 elastic constants in VASP, 6 runs (98 to 103 atoms): 1,096 to 2,162 s each on 16 vCPUs (AMD EPYC, Intel Xeon).", "HSE06 levels in VASP, 4 runs (98 to 103 atoms): 165 to 365 s each on 16 vCPUs (AMD EPYC, Intel Xeon).", "r²SCAN optical spectrum in VASP, 4 runs (98 to 103 atoms): 780 to 867 s each on 16 vCPUs (AMD EPYC, Intel Xeon).", "r²SCAN response to a field in VASP (again, by damped steps, as the Born charges had missed their sum rule), 2 runs (98 atoms): 2,327 to 2,802 s each on 16 vCPUs (AMD EPYC, Intel Xeon)."]}